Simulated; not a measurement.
{"formula": "CaIr4In2Sn4", "space_group": "I-42m", "property": "Bader charges", "method": {"name": "r²SCAN, with Bader's analysis of the density", "program": "our DFT code", "known_error": "In our tests on over 100 crystals, our DFT code's and VASP's mean charges of an element differed by 0.01 e in the median, and by about 0.3 e at most, in perchlorates, where our DFT code's match a calculation with all the electrons."}, "notes": ["A Bader charge is not an oxidation state: in a salt it's usually smaller, and in an alloy it also counts how the atoms share the space.", "Our own script averages the atoms' charges, and gives any maximum of the density on a bond between two like atoms of a non-metal or metalloid to those atoms.", "Electrons between the atoms, as in an electride, count as an atom's unless the density has a maximum there.", "The values leave out spin–orbit coupling."], "caution": "The crystal's structure or ground state is in some doubt; see the notes after the results.", "values": {"mean_charges_e": {"Ca": 1.44, "Ir": -1.21, "In": 0.61, "Sn": 0.54}, "mean_basin_volumes_Å3": {"Ca": 14.7, "Ir": 23.5, "In": 19.8, "Sn": 22.0}}, "structure": {"cell": {"a": 6.998, "c": 9.658}, "sites": [["Ca", "2a", 0, 0, 0], ["Ir", "8i", 0.17, 0.17, 0.417], ["In", "4c", 0, 0.5, 0], ["Sn", "8i", 0.1766, 0.1766, 0.7029]], "relaxed_in": "r²SCAN", "starting_structure": "a calculated one, made by putting other elements into a structure from the Materials Project or the Crystallography Open Database and relaxing it with the learned potential PET-OMat"}, "ground_state": {"method": "r²SCAN", "program": "our DFT code", "energy_above_hull_meV_per_atom": 0, "magnetic_order": "none"}, "notes_on_the_results": {"notes": ["The remaining notes are on the crystal's structure and ground state.", "The ground state's bands, in r²SCAN, touch or overlap only slightly, and that functional can close a real gap.", "Spin–orbit coupling takes the ground state's density of states at the Fermi level from 0.06 to 0.11 per eV per atom."]}, "run_times": {"this_property": ["Our DFT code, r²SCAN single point with Bader charges (11 atoms, 7×7×7 k-mesh): 49 s on 4 vCPUs (AMD EPYC)."]}}